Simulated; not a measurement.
{"formula": "Y2B5", "space_group": "C2/c", "property": "relaxed structure and formation energy", "method": {"name": "r²SCAN", "program": "dft", "known_error": "On alloys and other crystals with few anions or none in our tests, it missed measured formation enthalpies by 0.05 eV per atom and volumes by 1.5% on average. Its competing phases and elements may have used one too. Put on one zero, their energies agreed within 0.13 meV per atom in nine of ten, but about one magnetic run in fifty ended in another state."}, "notes": ["A learned potential took the relaxation's first steps, and DFT finished it. No distortion of lower symmetry was looked for, except any that an order of spins or orbitals brings, so the crystal may be unstable against one.", "The hull is built from a list of measured and predicted phases of these elements, in the same method. Most of those were relaxed by a learned potential and then loosely by DFT, which in a few left the potential's cell as it was.", "In our tests the cohesive energies of 22 transition metals missed by 0.4 eV per atom on average, and a compound carries its elements' errors in proportion.", "The states at the Fermi level are averaged over about 0.1 eV.", "A label such as Y1 counts that element's sites, in the structure's order."], "structure": {"cell": {"a": 14.611, "b": 7.094, "c": 7.135, "beta": 107.7}, "sites": [["Y", "8f", 0.1192, 0.0583, 0.2263], ["Y", "8f", 0.1202, 0.4327, 0.6101], ["B", "8f", 0.0393, 0.2419, 0.8601], ["B", "8f", 0.1581, 0.2484, 0.9428], ["B", "8f", 0.2486, 0.2878, 0.1725], ["B", "8f", 0.2506, 0.0764, 0.0384], ["B", "8f", 0.2486, 0.3394, 0.4095]], "relaxed_in": "r²SCAN", "before_relaxation": {"source": "a guess, made by putting other elements into another crystal's structure, and relaxing or resizing it with learned potentials", "space_group": "C2/c", "cell": {"a": 14.643, "b": 7.072, "c": 7.145, "beta": 107.9}, "sites": [["Y", "8f", 0.1155, 0.0529, 0.2172], ["Y", "8f", 0.1198, 0.4363, 0.6106], ["B", "8f", 0.0378, 0.244, 0.8637], ["B", "8f", 0.1576, 0.2497, 0.9426], ["B", "8f", 0.2486, 0.2871, 0.1729], ["B", "8f", 0.25, 0.0749, 0.037], ["B", "8f", 0.2498, 0.3388, 0.4102]]}}, "values": {"formation_energy_eV_per_atom": -0.657, "energy_above_hull_meV_per_atom": 11, "cohesive_energy_eV_per_atom": 6.26, "band_gap_eV": 0.0, "states_at_fermi_level_per_eV_per_atom": 0.19, "unenhanced_sommerfeld_coefficient_mJ_per_K2_per_mol_of_atoms": 0.44, "density_g_per_cm3": 4.37, "volume_Å3_per_atom": 12.58, "magnetic_order": "none", "dimensions_of_bonding": 3, "is_polar": false, "nearest_neighbours_Å": {"B–B": 1.64, "Y–B": 2.59}, "neighbours": {"Y1 and Y2": "12 B at 2.59 to 3.07 Å and 7 Y at 3.52 to 3.81 Å", "B1": "2 B at 1.64 and 1.66 Å (134° apart) and 6 Y at 2.74 to 3.07 Å", "B2, B3 and B4": "5 B at 1.66 to 1.81 Å and 4 Y at 2.59 to 2.69 Å", "B5": "3 B (1 at 1.72, 1 at 1.73 and 1 at 1.80 Å) and 6 Y at 2.75 to 2.87 Å"}, "lowest_mixture_of_other_formulas": [{"formula": "YB2", "space_group": "P6/mmm", "share_of_atoms": 0.643, "formation_energy_eV_per_atom": -0.629, "structure_is_from": "the Materials Project"}, {"formula": "YB4", "space_group": "P4/mbm", "share_of_atoms": 0.357, "formation_energy_eV_per_atom": -0.66, "structure_is_from": "the Materials Project"}], "energy_above_that_mixture_meV_per_atom": -17}, "notes_on_the_results": {"notes": ["The formation energy is relative to hcp Y (ferromagnetic in r²SCAN, unlike the real metal; the moments lower it by about 40 meV per atom) and α-rhombohedral B.", "The crystal lies 11 meV per atom above another structure of this formula, one built by analogy with a form of Gd₂B₅, in space group P2_1/c. That structure has a formation energy of −0.668 eV per atom and 12.5 Å³ per atom, and is listed with 28 atoms in its primitive cell. On its own mesh of k-points, that structure's gap is zero in r²SCAN.", "The relaxed crystal is itself among the listed phases, one built by analogy with a form of Nd₂B₅.", "No moments survive from a start with parallel spins."]}, "run_times": {"relaxation_and_ground_state": ["The learned potential PET-MAD, first guess at the structure, which DFT may not use (28 atoms): 11 s on 4 vCPUs (Intel Xeon).", "r²SCAN single point, 4 runs (28 atoms): from 8 s (96 k-points, light settings) to 19 s (96 k-points, spin-polarised, light settings) on 16 vCPUs (AMD EPYC), summing to 57 s.", "r²SCAN relaxation (28 atoms, 120 k-points, 6 steps): 24 s on 16 vCPUs (AMD EPYC).", "r²SCAN single point with band energies (28 atoms, 147 k-points, bands at 220 k-points): 30 s on 16 vCPUs (AMD EPYC).", "Together these used 30 vCPU-minutes."]}}